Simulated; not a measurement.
{"formula": "Ca8Zn2P", "space_group": "C2/m", "property": "plasma frequency and Fermi velocity", "method": {"name": "r²SCAN", "program": "The DFT code and BoltzTraP2 26.3.1", "known_error": "In our tests on 28 metals, its plasma frequencies missed the measured ones by 13% in the median and were mostly too high, most of all in the magnets Fe and FeSn, at 1.7 and 2.6 times the measured."}, "notes": ["BoltzTraP2 interpolated the bands from 1152 irreducible k-points. The sums over the Fermi surface are at 300 K, without spin–orbit coupling. The plasma frequency is Drude's, unscreened. All electrons are taken to have one mean free path λ, which isn't calculated. Correlations that make electrons heavier are left out.", "These are the figures of the magnetic order that is given, and can change much with that order.", "The remaining notes are on the crystal's structure and ground state.", "r²SCAN can give a metal moments that are too large, or that the real one lacks, and can choose the wrong order."], "caution": "The crystal's structure or ground state is in some doubt; see the notes after the results.", "structure": {"cell": {"a": 23.014, "b": 4.184, "c": 7.87, "beta": 89.77}, "sites": [["Ca", "4i", 0.1104, 0, 0.4763], ["Ca", "4i", 0.124, 0, 0.9822], ["Ca", "4i", 0.2631, 0, 0.7081], ["Ca", "4i", 0.4906, 0, 0.2389], ["Zn", "4i", 0.3382, 0, 0.2966], ["P", "2a", 0, 0, 0]], "relaxed_in": "r²SCAN", "starting_structure": "a calculated one from the Alexandria database"}, "values": {"plasma_frequency_eV": 2.26, "rms_fermi_velocity_1e5_m_per_s": 3.26, "resistivity_times_mean_free_path_1e-16_ohm_m2": 34.7, "lowest_plasma_frequency_eV": 1.68, "highest_plasma_frequency_eV": 2.58, "resistivity_times_mean_free_path_along_best_axis_1e-16_ohm_m2": 27.9, "resistivity_times_mean_free_path_along_worst_axis_1e-16_ohm_m2": 57.4, "spin_polarisation_of_current_percent": 7}, "ground_state": {"method": "r²SCAN", "program": "dft", "energy_above_hull_meV_per_atom": 63, "magnetic_order": "ferromagnetic", "kind_of_order_is_decided_in_this_method": false}, "notes_on_the_results": {"notes": ["The plasma frequency is 2.58 eV along b, 2.43 at 5° from the normal to the ab plane and 1.68 at 5° from a, with a root mean square of 2.26.", "The resistivity times λ is 27.9 × 10⁻¹⁶ Ω m² along b, 30.0 at 8° from the normal to the ab plane and 57.4 at 8° from a, with a harmonic mean of 34.7.", "The mean plasma frequency is 1.65 eV for the majority spin and 1.55 eV for the minority spin, which add in squares. In these sums the two spins have 0.29 and 0.35 states per eV and atom, with root-mean-square velocities of 3.54 and 3.00 × 10⁵ m/s. With one relaxation time, the current's spin polarisation is 7%, in favour of the majority spin.", "The remaining notes are on the crystal's structure and ground state.", "The magnetic order is undecided, since no order with opposed spins was tried."]}, "run_times": {"this_property": ["r²SCAN single point with band energies, 7 runs (11 atoms, 288 k-points, spin-polarised): from 58 s (bands at 64 k-points) to 2.0 min (bands at 1,152 k-points) on 16 vCPUs (AMD EPYC), summing to 9.4 min.", "BoltzTraP2, band interpolation and Boltzmann transport, 4 runs (11 atoms): from 5 s (13 bands, 64 irreducible k-points) to 13 s (14 bands, 1,152 irreducible k-points) on 4 vCPUs (AMD EPYC), summing to 31 s.", "Together these used 2.6 vCPU-hours."]}}